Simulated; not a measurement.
{"formula": "Ag2PdO2", "space_group": "Immm", "property": "dielectric response", "method": {"name": "r²SCAN perturbation theory, at 0 K", "program": "dft", "known_error": "In our tests against measurements, in r²SCAN, electronic permittivities over 5, in transition metals' compounds, were typically 16% too high (12 crystals), and static ones from 20 to 40 were 16% off (20, mostly measured at room temperature)."}, "notes": ["The indices and the reflectance, at normal incidence, hold well below the gap and above the vibrations, and the polarisability is by Clausius and Mossotti's relation. A single permittivity is a mean over directions, and the single index and the reflectance follow from the mean electronic permittivity. The principal indices are listed lowest first, and the birefringence is their spread.", "Tensors have x along a and y in the plane of a and b, and a Born tensor is that of the atom at its site's listed position, with a row for each direction of the field.", "The listed frequencies are harmonic, at Γ and transverse, with each degenerate set given once. Stability away from Γ wasn't calculated.", "The remaining notes are on the crystal's structure and ground state.", "r²SCAN puts Cu's and Ag's filled d levels too high, so such a compound's gap is typically 0.8 to 1.5 eV too narrow, and can close."], "caution": "Some of these results are doubtful; see the notes after them.", "values": {"static_permittivity": 22.7, "electronic_permittivity": 9.84, "ionic_permittivity": 12.8, "refractive_index": 3.14, "principal_refractive_indices": [3.027, 3.097, 3.282], "birefringence": 0.254, "reflectance_below_the_gap": 0.267, "electronic_polarisability_Å3_per_formula_unit": 12.1, "static_permittivity_tensor": [[39.9, 0, 0], [0, 11.0, 0], [0, 0, 17.1]], "electronic_permittivity_tensor": [[10.8, 0, 0], [0, 9.17, 0], [0, 0, 9.59]], "born_charges_e": [{"site": "Ag", "mean": 1.26, "tensor": [[0.92, 0, 0], [0, 1.66, 0], [0, 0, 1.19]]}, {"site": "Pd", "mean": 1.56, "tensor": [[4.02, 0, 0], [0, -1.21, 0], [0, 0, 1.88]]}, {"site": "O", "mean": -2.04, "tensor": [[-2.93, 0, 0], [0, -1.06, 0], [0, 0, -2.13]]}], "infrared_active_frequencies_cm-1": [35, 94, 157, 398, 463, 474], "permittivity_that_each_adds": [8.37, 1.91, 0.35, 0.26, 1.35, 0.6], "other_optical_frequencies_cm-1": [36, 53, 125, 356, 425, 473], "highest_polar_longitudinal_frequency_cm-1": 543}, "structure": {"cell": {"a": 3.01, "b": 4.554, "c": 9.938}, "sites": [["Ag", "4i", 0, 0, 0.3576], ["Pd", "2a", 0, 0, 0], ["O", "4j", 0.5, 0, 0.1392]], "relaxed_in": "r²SCAN", "starting_structure": "a measured one from the Crystallography Open Database"}, "ground_state": {"method": "r²SCAN", "program": "dft", "energy_above_hull_meV_per_atom": 33, "magnetic_order": "none"}, "notes_on_the_results": {"notes": ["The least direct gap is only 1.13 eV in r²SCAN, whose gaps are usually too narrow, so the electronic permittivity and the figures that follow from it may be too large. In our tests r²SCAN's ε∞ was 7% above measurement in GaAs, but 29% in Cu₂O, whose band edge has d states.", "Of the 12.8 that the ions add to the mean permittivity, 8.37 comes from the vibration at 35 cm⁻¹ (kinetic energy 47% Pd, 39% Ag and 14% O), 1.91 from that at 94 cm⁻¹ (46% Pd, 39% Ag and 14% O) and 1.35 from that at 463 cm⁻¹ (77% O and 23% Pd). The polar vibrations' mean frequency, weighted by what each adds and taken over inverse squares, is 43 cm⁻¹.", "The lowest optical vibration's kinetic energy is 47% Pd, 39% Ag and 14% O, and the highest one's 76% O and 24% Pd.", "With so narrow a gap the electronic permittivity can be far off.", "The structure's symmetry forbids piezoelectricity."]}, "run_times": {"this_property": ["r²SCAN DFPT Γ-point phonons, permittivity and Born charges with their ground state (5 atoms, 320 k-points, further k-points of its own for the field's response): 39 s on 16 vCPUs (AMD EPYC).", "r²SCAN DFPT Γ-point phonons with their ground state (5 atoms, 1,296 k-points): 27 s on 16 vCPUs (AMD EPYC).", "Together these used 18 vCPU-minutes."]}}